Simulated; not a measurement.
{"material": "amorphous Al₀.₉Ga₀.₁O₁.₅ on InGaP₂", "family": "amorphous insulators on silicon, germanium and other cubic channels", "design": {"channel": "InGaP2", "host": "Al", "guest": "Ga", "share": 0.1, "nitrogen": 0}, "what": "one cell of amorphous Al₀.₉Ga₀.₁O₁.₅", "formula": "Al45Ga5O75", "method": "Quenched from the melt with the learned potential PET-MAD, which also gave the vibrations, and relaxed with its cell in r²SCAN (our DFT code). The gap with vibrations is from one snapshot, so its difference from the gap at rest is noisy. A gap is at Γ. It passes over one filled level for every 20 anions, and up to as many empty ones that are spread over fewer than ten atoms. Our DFT code is version 0.2.0, and VASP is version 6.6.1, in our patched build r10. PET-MAD gives forces in two ways, as the gradient of its energy and by a quicker direct prediction, which needn't agree with it. This cell was quenched with the gradient, and the glasses in the method's own check against measurements with the direct forces. The optical permittivity is from r²SCAN in VASP.", "check_against_measurements": {"summary": "This method failed its check, against internal photoemission from one group on 12 channels and photoemission from seven groups on silicon. Between channels, a change in the insulator's conduction edge over the channel's valence edge was 0.68 eV off (root mean square), where 0.5 was allowed and predicting no change gives 0.70. A change of insulator was 0.69 eV off for electrons, against 0.64, and 0.87 for holes, against 0.92. Without silica, both were about twice as far off as predicting no change. Against internal photoemission, the conduction edges of insulators other than silica lay 0.5 eV too low on silicon, on average, and 0.5 eV too high on germanium. Barriers for holes were 0.7 eV too high on average, and Al₂O₃'s and HfO₂'s on silicon 0.9 to 2.3 eV too high. Nine of the alloy channels weren't compared, SiGe among them. The channel's gap, which the barrier for electrons subtracts, is unchecked, as are the density, the permittivity and the bonds.", "properties": {}}, "caveats": ["By our own rule, a cell is partly crystallised if its cations' strongest Bragg peak is over half a perfect crystal's. Glassy ones have 0.15 to 0.4 of it, and some lie between.", "The hybrid's gaps of these glasses can miss those of real films by about 2 eV either way. Silica's is 9.9 eV against a measured 8.9 (Afanas'ev and Stesmans, 2000)."], "quench_ps": 13.8, "partly_crystallised": false, "density_g_cm3": 3.17, "optical_permittivity_zz": 2.741, "gap_ev": {"r2scan": 4.174, "hse06": 5.305, "dielectric_dependent_pbe0": 7.221, "dielectric_dependent_pbe0_with_vibrations": 6.944}, "cations": {"Al": {"anions_around": 4.489, "median_bond_angstrom": 1.808}, "Ga": {"anions_around": 4.8, "median_bond_angstrom": 1.913}}, "largest_force_left_ev_angstrom": 0.04, "structure_from_learned_potential": {"lattice_angstrom": [[11.288, 0.0, 0.0], [0.0, 11.288, 0.0], [0.0, 0.0, 11.288]], "sites_fractional": [["Al", 0.6379, 0.4611, 0.3362], ["O", 0.5374, 0.403, 0.6868], ["O", 0.4922, 0.9665, 0.4927], ["O", 0.9066, 0.0298, 0.2432], ["Al", 0.2541, 0.9203, 0.2352], ["Al", 0.021, 0.8038, 0.646], ["O", 0.154, 0.0934, 0.8381], ["Al", 0.4985, 0.1196, 0.8416], ["Al", 0.9313, 0.3451, 0.8893], ["Al", 0.0779, 0.3121, 0.6681], ["Al", 0.0384, 0.1082, 0.2867], ["O", 0.765, 0.3244, 0.6166], ["O", 0.978, 0.4032, 0.7475], ["O", 0.7378, 0.5565, 0.717], ["O", 0.6527, 0.9238, 0.6435], ["Al", 0.1494, 0.7349, 0.8792], ["Al", 0.3173, 0.9319, 0.7472], ["O", 0.3964, 0.4514, 0.0924], ["Al", 0.1336, 0.6968, 0.3875], ["Al", 0.6002, 0.6761, 0.4046], ["O", 0.6239, 0.2112, 0.8079], ["Al", 0.8995, 0.5311, 0.4048], ["O", 0.3534, 0.1739, 0.4351], ["O", 0.2824, 0.9055, 0.3943], ["O", 0.983, 0.8131, 0.1994], ["O", 0.789, 0.432, 0.345], ["O", 0.2166, 0.3223, 0.2913], ["Ga", 0.8952, 0.3107, 0.2981], ["O", 0.4311, 0.696, 0.4437], ["O", 0.1388, 0.5114, 0.1232], ["Ga", 0.2801, 0.4256, 0.6615], ["O", 0.0567, 0.6988, 0.0045], ["O", 0.003, 0.0036, 0.0075], ["Al", 0.8741, 0.7286, 0.2815], ["O", 0.2129, 0.8802, 0.8567], ["O", 0.5977, 0.2888, 0.0837], ["O", 0.2148, 0.5651, 0.4096], ["O", 0.7647, 0.8163, 0.2092], ["O", 0.7723, 0.1881, 0.0049], ["Al", 0.4343, 0.0539, 0.0955], ["Al", 0.9619, 0.0796, 0.5278], ["O", 0.9868, 0.6572, 0.3671], ["O", 0.621, 0.5956, 0.2553], ["Al", 0.1703, 0.9355, 0.5018], ["Al", 0.6773, 0.3026, 0.9401], ["Al", 0.5671, 0.7905, 0.7155], ["Ga", 0.8961, 0.9234, 0.1198], ["Al", 0.4683, 0.3829, 0.8304], ["Al", 0.3474, 0.5768, 0.4905], ["Al", 0.6903, 0.68, 0.1291], ["O", 0.7746, 0.6853, 0.4147], ["O", 0.2993, 0.085, 0.9981], ["O", 0.1454, 0.3915, 0.5548], ["O", 0.0059, 0.4253, 0.3575], ["O", 0.8611, 0.7908, 0.6495], ["O", 0.7221, 0.6279, 0.988], ["Al", 0.3737, 0.6373, 0.7853], ["O", 0.1139, 0.7874, 0.5161], ["O", 0.5818, 0.4314, 0.9163], ["Al", 0.4674, 0.3353, 0.1587], ["Al", 0.1683, 0.9941, 0.9695], ["O", 0.5977, 0.5227, 0.4778], ["O", 0.5344, 0.6263, 0.7725], ["O", 0.521, 0.3551, 0.3163], ["O", 0.4079, 0.2447, 0.8708], ["Al", 0.7783, 0.9005, 0.7345], ["Al", 0.0157, 0.0811, 0.761], ["O", 0.6685, 0.8349, 0.834], ["Al", 0.6536, 0.9813, 0.4994], ["Al", 0.6237, 0.905, 0.2247], ["O", 0.1885, 0.0727, 0.2443], ["O", 0.4092, 0.802, 0.7407], ["O", 0.5341, 0.2027, 0.5572], ["O", 0.8861, 0.545, 0.5599], ["Al", 0.5921, 0.5475, 0.6393], ["O", 0.4276, 0.0508, 0.7251], ["Al", 0.6865, 0.5397, 0.8734], ["O", 0.2134, 0.2962, 0.7456], ["Al", 0.6301, 0.2755, 0.6605], ["Al", 0.1019, 0.3521, 0.1173], ["O", 0.0089, 0.1802, 0.6367], ["Ga", 0.2702, 0.4926, 0.0056], ["Ga", 0.9798, 0.5648, 0.0761], ["O", 0.0687, 0.0233, 0.4259], ["O", 0.3131, 0.5921, 0.6425], ["Al", 0.8432, 0.4418, 0.6733], ["O", 0.072, 0.7123, 0.7529], ["Al", 0.4055, 0.0763, 0.5623], ["Al", 0.6858, 0.1709, 0.1358], ["O", 0.0327, 0.9626, 0.6412], ["Al", 0.1555, 0.417, 0.3992], ["O", 0.3739, 0.4178, 0.5114], ["Al", 0.4537, 0.2967, 0.4515], ["O", 0.8706, 0.0084, 0.7945], ["O", 0.5982, 0.0448, 0.1458], ["O", 0.0135, 0.2449, 0.1933], ["O", 0.9714, 0.4092, 0.0243], ["Al", 0.6354, 0.9019, 0.9749], ["O", 0.8592, 0.6079, 0.1761], ["O", 0.6289, 0.7054, 0.5876], ["Al", 0.7892, 0.6726, 0.5766], ["O", 0.3457, 0.4723, 0.8207], ["O", 0.7863, 0.3993, 0.8734], ["O", 0.4017, 0.1938, 0.1806], ["O", 0.5191, 0.011, 0.949], ["Al", 0.2502, 0.2134, 0.8928], ["O", 0.2704, 0.9892, 0.6064], ["O", 0.2748, 0.6465, 0.9157], ["O", 0.1929, 0.8924, 0.0887], ["Al", 0.4297, 0.8548, 0.3983], ["O", 0.9554, 0.1953, 0.8692], ["O", 0.7575, 0.2138, 0.2649], ["Al", 0.8713, 0.0781, 0.9418], ["O", 0.4045, 0.945, 0.2076], ["O", 0.9362, 0.1849, 0.4003], ["O", 0.5675, 0.8139, 0.3384], ["O", 0.6784, 0.0001, 0.3472], ["Al", 0.1131, 0.7697, 0.132], ["O", 0.8085, 0.0416, 0.5109], ["Al", 0.806, 0.089, 0.3512], ["Al", 0.2888, 0.1842, 0.2886], ["O", 0.7807, 0.9581, 0.0079], ["O", 0.5917, 0.8081, 0.0901], ["O", 0.1989, 0.7569, 0.2595], ["O", 0.1982, 0.3256, 0.9945]]}, "structure_after_r2scan": {"lattice_angstrom": [[11.534, -0.038, 0.173], [-0.038, 11.399, 0.073], [0.173, 0.073, 11.012]], "sites_fractional": [["Al", 0.6376, 0.4621, 0.3339], ["O", 0.5415, 0.4006, 0.6823], ["O", 0.4944, 0.981, 0.4729], ["O", 0.9173, 0.0306, 0.2359], ["Al", 0.2443, 0.9268, 0.2437], ["Al", 0.0174, 0.8059, 0.6562], ["O", 0.1565, 0.1005, 0.8414], ["Al", 0.4956, 0.1206, 0.8407], ["Al", 0.9339, 0.3436, 0.8949], ["Al", 0.0743, 0.3129, 0.6689], ["Al", 0.0408, 0.1096, 0.2887], ["O", 0.7655, 0.3189, 0.6132], ["O", 0.9667, 0.4007, 0.7422], ["O", 0.7361, 0.539, 0.7286], ["O", 0.6461, 0.9153, 0.6325], ["Al", 0.1532, 0.7344, 0.8813], ["Al", 0.3253, 0.9307, 0.7448], ["O", 0.4038, 0.4492, 0.0902], ["Al", 0.126, 0.7019, 0.4001], ["Al", 0.5944, 0.6775, 0.4042], ["O", 0.6235, 0.2075, 0.807], ["Al", 0.8972, 0.5342, 0.3762], ["O", 0.3495, 0.1863, 0.441], ["O", 0.2801, 0.911, 0.4021], ["O", 0.976, 0.8172, 0.1972], ["O", 0.7851, 0.4261, 0.3369], ["O", 0.2118, 0.3262, 0.287], ["Ga", 0.8935, 0.3072, 0.2973], ["O", 0.4305, 0.6998, 0.4418], ["O", 0.1549, 0.5056, 0.1298], ["Ga", 0.2723, 0.4317, 0.6649], ["O", 0.0677, 0.6962, 0.0153], ["O", 0.9979, 0.9956, 0.9838], ["Al", 0.8722, 0.7288, 0.2755], ["O", 0.2166, 0.88, 0.8556], ["O", 0.5963, 0.2818, 0.089], ["O", 0.2094, 0.5713, 0.4094], ["O", 0.7621, 0.7978, 0.1905], ["O", 0.7628, 0.1773, 0.0073], ["Al", 0.4346, 0.0508, 0.1012], ["Al", 0.9585, 0.0799, 0.5351], ["O", 0.9806, 0.6719, 0.3832], ["O", 0.6147, 0.5956, 0.2521], ["Al", 0.1686, 0.9409, 0.5137], ["Al", 0.6745, 0.2923, 0.9421], ["Al", 0.5676, 0.783, 0.7115], ["Ga", 0.901, 0.9258, 0.1089], ["Al", 0.4712, 0.3856, 0.8283], ["Al", 0.3406, 0.5847, 0.4896], ["Al", 0.6664, 0.6854, 0.1244], ["O", 0.7677, 0.6904, 0.3986], ["O", 0.3069, 0.08, 0.9942], ["O", 0.1432, 0.3921, 0.5522], ["O", 0.0047, 0.4262, 0.3513], ["O", 0.8617, 0.7945, 0.6405], ["O", 0.7211, 0.621, 0.9971], ["Al", 0.3713, 0.6389, 0.7796], ["O", 0.1177, 0.7913, 0.5299], ["O", 0.5861, 0.4233, 0.9135], ["Al", 0.4681, 0.3333, 0.1603], ["Al", 0.173, 0.9956, 0.9644], ["O", 0.5983, 0.5241, 0.4767], ["O", 0.5245, 0.6261, 0.7594], ["O", 0.5204, 0.3579, 0.3172], ["O", 0.4073, 0.2464, 0.8598], ["Al", 0.7728, 0.9044, 0.7204], ["Al", 0.0187, 0.0805, 0.7705], ["O", 0.6672, 0.8344, 0.8286], ["Al", 0.6509, 0.9766, 0.4888], ["Al", 0.6383, 0.9003, 0.2193], ["O", 0.1901, 0.0807, 0.2507], ["O", 0.4117, 0.8027, 0.736], ["O", 0.5304, 0.2076, 0.5556], ["O", 0.8703, 0.5438, 0.5424], ["Al", 0.6007, 0.5446, 0.6419], ["O", 0.4346, 0.0469, 0.7227], ["Al", 0.7039, 0.5205, 0.8888], ["O", 0.2028, 0.3073, 0.7536], ["Al", 0.6299, 0.274, 0.6564], ["Al", 0.1171, 0.348, 0.1287], ["O", 0.0146, 0.1779, 0.6397], ["Ga", 0.2793, 0.489, 0.0047], ["Ga", 0.0043, 0.5566, 0.0862], ["O", 0.0643, 0.0194, 0.4315], ["O", 0.2956, 0.5976, 0.6446], ["Al", 0.8403, 0.44, 0.6596], ["O", 0.0595, 0.7148, 0.768], ["Al", 0.4083, 0.081, 0.5585], ["Al", 0.6795, 0.1651, 0.1451], ["O", 0.0366, 0.9624, 0.6542], ["Al", 0.15, 0.425, 0.3953], ["O", 0.3708, 0.4276, 0.5147], ["Al", 0.4509, 0.3065, 0.4583], ["O", 0.8568, 0.015, 0.7845], ["O", 0.5892, 0.0425, 0.1627], ["O", 0.0162, 0.2438, 0.1936], ["O", 0.9938, 0.4094, 0.0209], ["Al", 0.6344, 0.9049, 0.9674], ["O", 0.8928, 0.5884, 0.2018], ["O", 0.6416, 0.7004, 0.5862], ["Al", 0.7962, 0.681, 0.5559], ["O", 0.3498, 0.4725, 0.8222], ["O", 0.7914, 0.3905, 0.9045], ["O", 0.4002, 0.1927, 0.1832], ["O", 0.5247, 0.0166, 0.953], ["Al", 0.2537, 0.2155, 0.8932], ["O", 0.2731, 0.9974, 0.6101], ["O", 0.2754, 0.6469, 0.9133], ["O", 0.1817, 0.9054, 0.0958], ["Al", 0.4274, 0.8678, 0.3778], ["O", 0.952, 0.1941, 0.8727], ["O", 0.7599, 0.2043, 0.2694], ["Al", 0.8595, 0.0772, 0.9349], ["O", 0.3943, 0.9382, 0.2122], ["O", 0.9378, 0.1827, 0.4023], ["O", 0.5674, 0.8166, 0.3342], ["O", 0.7065, 0.9788, 0.3399], ["Al", 0.1093, 0.7785, 0.1386], ["O", 0.8075, 0.0406, 0.5158], ["Al", 0.8174, 0.0825, 0.3508], ["Al", 0.2867, 0.1913, 0.2939], ["O", 0.7751, 0.9569, 0.0113], ["O", 0.5832, 0.8137, 0.0856], ["O", 0.1881, 0.7679, 0.2686], ["O", 0.2133, 0.3202, 0.0046]]}, "run_times": ["r²SCAN and HSE06 on the channel's crystal in our DFT code (8 atoms): 85 s on 16 vCPUs (Intel Xeon).", "melt and quench of the insulator on the channel with PET-MAD, 10 runs (255 atoms): 590 to 1,757 s each on 16 vCPUs (AMD EPYC, Intel Xeon).", "r²SCAN relaxation of the stack in our DFT code, 10 runs (255 atoms): 200 to 694 s each on 16 vCPUs (AMD EPYC, Intel Xeon).", "melt, quench and vibrations of the glass with PET-MAD, on its energy's gradient, 6 runs (125 atoms): 6,760 to 6,919 s each on 4 vCPUs (AMD EPYC).", "r²SCAN relaxation of the glass in our DFT code, 6 runs (125 atoms): 109 to 301 s each on 16 vCPUs (AMD EPYC).", "levels of the glass in our DFT code, once with HSE06 and twice with dielectric-dependent PBE0, 6 runs (125 atoms): 171 to 451 s each on 16 vCPUs (AMD EPYC, Intel Xeon)."]}